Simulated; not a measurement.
{"formula": "CdS", "space_group": "R3m", "property": "band gap", "method": {"name": "HSE06, without phonons or spin–orbit coupling, but for the values that name the coupling", "program": "dft", "known_error": "In our tests on 150 semiconductors to which it gave 1 to 4 eV, HSE06 missed the measured gap by 0.3 eV on average, and was up to about 1 eV too narrow in ionic ones."}, "structure": {"cell": {"a": 4.142, "c": 50.553}, "sites": [["Cd", "3a", 0, 0, 0], ["Cd", "3a", 0, 0, 0.1333], ["Cd", "3a", 0, 0, 0.2666], ["Cd", "3a", 0, 0, 0.4], ["Cd", "3a", 0, 0, 0.5333], ["S", "3a", 0, 0, 0.0502], ["S", "3a", 0, 0, 0.1835], ["S", "3a", 0, 0, 0.3168], ["S", "3a", 0, 0, 0.4502], ["S", "3a", 0, 0, 0.5835]], "relaxed_in": "r²SCAN+rVV10", "starting_structure": "a calculated one from the Alexandria database"}, "values": {"band_gap_eV": 2.21, "gap_type": "direct", "valence_top_at": "Γ", "conduction_bottom_at": "Γ", "least_direct_gap_eV": 2.21, "band_gap_with_spin_orbit_eV": 2.19}, "measured": ["Measured on CdS (phase not stated): band gap 2.4 eV (direct, bulk).", "Measured on CdS (P63mc): band gap 2.42 eV.", "Measured on CdS (phase not stated): band gap 2.4 eV (bulk macrocrystals).", "Measured on CdS (wurtzite, P63mc): band gap 2.42 eV (at Γ).", "Measured on CdS (wurtzite, P63mc): band gap 2.5 eV (bulk)."], "ground_state": {"method": "r²SCAN+rVV10", "program": "dft", "energy_above_hull_meV_per_atom": 0, "band_gap_eV": 1.59, "magnetic_order": "none"}, "notes_on_the_results": {"notes": ["The gap with spin–orbit coupling is HSE06's, less the 0.02 eV that the coupling takes from the gap in r²SCAN on this structure."]}, "run_times": {"this_property": ["HSE06 single point with band energies (10 atoms, 49 k-points, bands at 1 k-point): 41 s on 16 vCPUs (AMD EPYC).", "r²SCAN single point, 2 runs (10 atoms): 10 s (49 k-points) and 20 s (196 k-points) on 4 vCPUs (AMD EPYC).", "r²SCAN single point with band energies, 2 runs (10 atoms, 49 k-points): 9 s (bands at 3 k-points) and 16 s (bands at 28 k-points) on 4 vCPUs (AMD EPYC).", "r²SCAN+SOC single point with band energies (10 atoms, 49 k-points, with a search for the band edges over many further k-points): 31 s on 16 vCPUs (AMD EPYC).", "Together these used 23 vCPU-minutes.", "Of these, the runs added for a study of the band edges with spin–orbit coupling (methods run: r²SCAN, r²SCAN+SOC) used 12 vCPU-minutes.", "A calculation may also rest on runs that weren't added for it."]}}